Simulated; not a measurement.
{"formula": "Ba5Nb4O15", "space_group": "P-3m1", "property": "core-level binding energy in X-ray photoemission", "of": {"line": "O 1s"}, "method": {"name": "HSE06 without the valence electrons' spin–orbit coupling, with a core electron taken out of one atom in a supercell of 72 atoms, and the valence electrons relaxed (ΔSCF)", "program": "dft", "known_error": "In our tests without moments, this calculation in HSE06 missed 25 measured lines of B to Ti by 0.45 eV on average, mostly on the low side."}, "notes": ["The hole leaves the supercell charged. The DFT code adds 0.43 eV for its periodic images, with the electrons' permittivity of 4.3 to 4.8 that it gives in r²SCAN.", "Counted from the valence band's top, an energy tells as much of that top as of the atom's charge, and a spectrum that is counted from the Fermi level would lie higher.", "The sites of O are numbered as the structure lists them, and a value without a site is the mean over its atoms.", "The energies are the calculation's own, with no measured line to set their scale. In the supercell, the DFT code's search for a lower state of the electrons was off. Satellites, vibrations and surfaces are left out.", "The remaining notes are on the crystal's structure and ground state.", "In a wide-gap oxide of Ti, V, Nb, Ta, Mo or W, the gap in r²SCAN is typically 0 to 15% below the measured edge of absorption, by our tests."], "values": {"binding_energy_from_the_valence_band_top_eV": 526.2, "binding_energy_from_the_valence_band_top_by_site_eV": {"O1": 526.2, "O2": 526.04, "O3": 526.37}, "counted_from": "the valence band's top"}, "structure": {"cell": {"a": 5.812, "c": 11.82}, "sites": [["Ba", "1a", 0, 0, 0], ["Ba", "2d", "1/3", "2/3", 0.2084], ["Ba", "2d", "1/3", "2/3", 0.5708], ["Nb", "2c", 0, 0, 0.3169], ["Nb", "2d", "1/3", "2/3", 0.8949], ["O", "3e", 0.5, 0, 0], ["O", "6i", 0.1634, 0.8366, 0.387], ["O", "6i", 0.1697, 0.8303, 0.8082]], "relaxed_in": "r²SCAN", "starting_structure": "a measured one from the Crystallography Open Database"}, "ground_state": {"method": "r²SCAN", "program": "dft", "energy_above_hull_meV_per_atom": 0, "magnetic_order": "none"}, "notes_on_the_results": {"notes": ["The same calculation in plain r²SCAN gives a mean of 527.56 eV. Part of that difference is the core's own, and alike in all of the element's crystals."]}, "run_times": {"this_property": ["HSE06 single point (24 atoms, 24 k-points): 30 s on 16 vCPUs (AMD EPYC).", "r²SCAN DFPT permittivity and Born charges with their ground state (24 atoms, 36 k-points, 36-point k-mesh for the density and further k-points of its own for the field's response): 17 s on 16 vCPUs (AMD EPYC).", "pydefect, image-charge correction: 2 s on 4 vCPUs (AMD EPYC).", "HSE06 ΔSCF core-level binding energy from a ground state and a spin-polarised core-hole run, 3 runs (72 atoms, 2×2×2 k-mesh): 14 to 24 min each on 32 vCPUs, summing to 54 min.", "r²SCAN single point (24 atoms, 24 k-points): 10 s on 4 vCPUs (AMD EPYC).", "r²SCAN ΔSCF core-level binding energy from a ground state and a spin-polarised core-hole run, 3 runs (72 atoms, 2×2×2 k-mesh): 70 to 92 s each on 16 vCPUs (AMD EPYC), summing to 3.9 min.", "Together these used 30 vCPU-hours."]}}